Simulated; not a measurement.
{"subject": "Segregation of H as an interstitial to the (111) twin boundary of NiSi (MnP type)", "series": ["Guests as interstitials at the (111) twin boundary of NiSi (MnP type), in which the guest changes", "H as an interstitial at the grain boundaries of NiSi (MnP type), in which the boundary changes"], "method": "Plane-wave PAW r²SCAN, at a cutoff of 510 eV, with no spin–orbit coupling, zero-point energy or entropy. The periodic cell has 240 sites and one guest for every 1.14 nm² of the boundary, 10.1 Å from its images. Its size is fixed, and its second boundary, whose atoms are held, is 12.7 Å away. The learned potential PET-MAD proposed forms at the boundary from 66 starts. r²SCAN relaxed 8 of those forms, mostly the likeliest to be lowest. The perfect crystal, in a cell of 96 sites, was searched likewise. Throughout, the perfect crystal included, the guest is an added atom. It may prefer another sort of site, which isn't compared here. A guest beside a vacancy wasn't tried, and a large one may lie lower there. Relaxations ran to 0.015 eV/Å, looser than the program's default, on 4 k-points with a Gaussian smearing of 0.25 eV. Each energy is a single point on 21 k-points, at a smearing of 0.15 eV, with a search for lower electronic states, extrapolated to no smearing. In those the program solves a few k-points and interpolates to the rest, which isn't its default, and the search's trials take a coarser mesh. The other cells' meshes are about as dense. The other methods are such single points on r²SCAN's lowest structures, scaled to their own volume of NiSi: PBEsol (480 eV, lengths × 0.9978) and RPBE (480 eV, lengths × 1.0162). Neighbours are an element's atoms up to 1.25 times as far as its nearest. A Bader charge is left out where the program warned that the basins are ill-defined. A segregation energy is a form's energy less that of the guest's lowest form in the perfect crystal, so a negative one means that the boundary binds it. Whether the guest would dissolve or precipitate isn't tested.", "known_errors": "In our tests on 6 cases in conducting compounds, twice the area moved the lowest segregation energy by 0.03 eV on average (3% of the mean size, and at most 0.05 eV), and the change in the work of separation by 0.02 eV on average (2% of the mean size, and at most 0.03 eV). Harder searches on other potentials found a form over 0.05 eV lower, in the bulk or at the boundary, in 1 of 20 random cases, and on the faces in 1 of 20. The wider cells were of NiAl, RuAl and TiN, the searches were in those, ZrN and TaN, and neither had a silicide or an antisite. An added guest in a conducting compound has many forms. ", "lab_check": "Too few measurements could be compared to pass or fail our segregation energies in conducting compounds. Against the only one, a loosely measured free energy in NiAl, r²SCAN bound the guest too strongly, by 438% of the measured size.", "clean_boundary": {"method": "r²SCAN", "crystal": "MnP type", "disorientation_deg": 83.43, "energy_J_m2": 0.748, "excess_volume_A": 0.21, "work_of_separation_J_m2": 3.09, "roomiest_hole_radius_A": 2.15, "roomiest_hole_radius_in_the_bulk_A": 1.93, "repeat_in_coincidence_cells": 1, "found_by": "A search of 1,863 trials on interatomic potentials, ranked by the learned PET-MAD, varied the grains' slide, the boundary's number of atoms and its repeat, at the crystal's composition. r²SCAN relaxed the lowest candidates, and this is the lowest of those that ended soundly, or the simplest that ties with it."}, "in_the_perfect_crystal": [{"form": "interstitial", "r²SCAN": {"nearest_site_of_the_clean_cell_A": 1.66, "guest_to_neighbours_A": {"Ni": [1.67, 1.74, 1.74], "Si": [1.9, 1.99]}, "guest_Voronoi_volume_A3": 7.3, "largest_move_of_the_host_A": 0.15, "guest_Bader_charge_e": -0.29}}, {"form": "interstitial", "r²SCAN": {"nearest_site_of_the_clean_cell_A": 1.58, "guest_to_neighbours_A": {"Ni": [1.59, 1.6], "Si": [1.82, 1.82]}, "guest_Voronoi_volume_A3": 7.4, "largest_move_of_the_host_A": 0.17, "guest_Bader_charge_e": -0.45, "above_the_lowest_eV": 0.24}}], "at_the_boundary": [{"form": "interstitial, on the plane", "such_places_per_nm2": 2.63, "r²SCAN": {"nearest_site_of_the_clean_cell_A": 1.61, "guest_to_neighbours_A": {"Ni": [1.65, 1.65, 1.75]}, "guest_Voronoi_volume_A3": 9.3, "largest_move_of_the_host_A": 0.08, "guest_Bader_charge_e": -0.19, "segregation_energy_eV": -0.81}}, {"form": "interstitial, on the plane", "such_places_per_nm2": 2.63, "r²SCAN": {"nearest_site_of_the_clean_cell_A": 1.6, "guest_to_neighbours_A": {"Ni": [1.61, 1.61], "Si": [2.04, 2.05]}, "guest_Voronoi_volume_A3": 9.1, "largest_move_of_the_host_A": 0.11, "guest_Bader_charge_e": -0.24, "segregation_energy_eV": -0.62}}, {"form": "interstitial, 0.5 Å from the plane", "such_places_per_nm2": 5.25, "r²SCAN": {"nearest_site_of_the_clean_cell_A": 1.65, "guest_to_neighbours_A": {"Ni": [1.63, 1.68], "Si": [1.9]}, "guest_Voronoi_volume_A3": 8.6, "largest_move_of_the_host_A": 0.12, "guest_Bader_charge_e": -0.28, "segregation_energy_eV": -0.54}}, {"form": "interstitial, 0.8 Å from the plane", "such_places_per_nm2": 5.25, "r²SCAN": {"nearest_site_of_the_clean_cell_A": 1.63, "guest_to_neighbours_A": {"Ni": [1.66, 1.72, 1.8], "Si": [1.93, 2.12]}, "guest_Voronoi_volume_A3": 8.1, "largest_move_of_the_host_A": 0.13, "segregation_energy_eV": -0.24}}, {"form": "interstitial, 2.9 Å from the plane", "such_places_per_nm2": 5.25, "r²SCAN": {"nearest_site_of_the_clean_cell_A": 1.7, "guest_to_neighbours_A": {"Ni": [1.69, 1.69, 1.73], "Si": [1.94, 2.06]}, "guest_Voronoi_volume_A3": 7.4, "largest_move_of_the_host_A": 0.14, "guest_Bader_charge_e": -0.25, "segregation_energy_eV": -0.24}}, {"form": "interstitial, 1.3 Å from the plane", "such_places_per_nm2": 5.25, "r²SCAN": {"nearest_site_of_the_clean_cell_A": 1.45, "guest_to_neighbours_A": {"Ni": [1.6, 1.61], "Si": [1.89, 2.01]}, "guest_Voronoi_volume_A3": 8.5, "largest_move_of_the_host_A": 0.18, "guest_Bader_charge_e": -0.31, "segregation_energy_eV": -0.21}}], "lowest_form": {"segregation_energy_eV": {"r²SCAN": -0.81, "PBEsol": -0.79, "RPBE": -0.71}, "agreement": "The methods agree on the sign. In r²SCAN, PBEsol and RPBE the boundary binds the guest. They span 0.10 eV, or 12% of the largest."}, "cohesion": {"method": "The cell is parted at the weakest cut that was found for the clean boundary (others may be as weak) by 13 Å of vacuum, with a dipole correction, and relaxed. The change in the work of separation is the guest's energy on the faces less that in its lowest form at the boundary (Rice and Wang's measure), so a positive one strengthens it and a negative one embrittles it. This is ideal brittle parting, with no plasticity, and it matters only as far as the guest gathers there. r²SCAN relaxed 3 of the potential's forms on the faces.", "lab_check": "Too few measurements could be compared to pass or fail our changes to cohesion in conducting compounds. r²SCAN had the right sign for 0 of 2 guests that mechanical tests find to strengthen NiAl's boundaries, or for 2 of 2 with the guest left where the cut finds it. No other compound was checked.", "with_the_guest_in_its_lowest_form_on_or_just_under_either_face": {"form": "added, 1.5 Å beyond the outermost plane of a face that ends in Ni and Si", "r²SCAN": {"guest_to_neighbours_A": {"Si": [1.49]}, "largest_move_of_the_host_A": 0.13, "guest_Bader_charge_e": -0.67, "change_in_work_function_eV": 0.0, "segregation_energy_eV": -1.79}, "change_in_work_of_separation_eV_per_guest": {"r²SCAN": -0.98, "PBEsol": -0.73, "RPBE": -0.95}, "at_this_coverage": {"r²SCAN": {"J_m2": -0.14, "percent_of_the_clean_work": -4.4}}, "agreement": "The methods agree on the sign. In r²SCAN, PBEsol and RPBE it lowers the work of separation of the boundary. They span 0.25 eV, or 26% of the largest."}, "with_the_guest_left_where_that_cut_finds_it": "the same form"}, "structure": {"about": "The lowest form at the boundary, relaxed in r²SCAN, in Å, from the guest outwards. The boundary is normal to z.", "cell": [[10.385, 6.233, 0.0], [-7.94, 6.233, 0.0], [0.0, 0.0, 25.423]], "atoms": "H 0.00 0.00 0.00; Ni -0.34 0.14 1.61; Ni -0.34 0.14 -1.61; Ni 1.74 0.20 0.00; Si -1.07 -2.07 1.14; Si -1.07 -2.07 -1.14; Si 1.39 -1.42 1.69; Si 1.39 -1.42 -1.69; Si 1.06 2.00 1.35; Si 1.06 2.00 -1.35; Si -2.60 0.93 1.33; Si -2.60 0.93 -1.34; Ni -1.17 2.65 1.30; Ni -1.17 2.65 -1.31; Ni 2.74 -2.35 0.00; Ni -2.52 -1.05 2.49; Ni -2.52 -1.05 -2.49; Si 3.48 0.91 1.33; Si 3.48 0.91 -1.34; Ni 0.67 -3.60 -1.31; Ni 0.67 -3.60 1.30; Si -0.81 -0.30 3.85; Si -0.81 -0.30 -3.85; Ni 0.91 3.88 0.00; Ni 0.60 1.49 3.69; Ni 0.60 1.49 -3.70; Ni -3.36 -2.36 0.00; Ni -4.28 0.17 0.00; Ni 1.44 -1.06 4.01; Ni 1.44 -1.06 -4.01; Ni 3.59 -1.06 2.51; Ni 3.59 -1.06 -2.51; Ni 2.73 2.66 2.78; Ni 2.73 2.66 -2.78; Si -1.11 3.01 3.51; Si -1.11 3.01 -3.51; Ni -1.56 -3.58 2.76; Ni -1.56 -3.58 -2.76; Si 0.71 -3.23 3.51; Si 0.71 -3.23 -3.51; Si 2.85 0.69 3.90; Si 2.86 0.69 -3.90; Ni -3.39 2.66 2.76; Ni -3.39 2.66 -2.76; Si -3.26 0.69 3.89; Si -3.26 0.69 -3.89; Si -0.48 4.85 1.66; Si -0.48 4.85 -1.66; Si -4.75 -1.40 1.65; Si -4.75 -1.40 -1.66; Si 3.21 4.18 1.13; Si 3.21 4.18 -1.13; Si -3.22 -4.29 1.30; Si -3.22 -4.29 -1.30; Si -0.77 -5.31 -1.34; Si -0.77 -5.31 1.33; Ni -0.69 -2.30 5.00; Ni -0.69 -2.30 -5.01; Si 5.04 -2.05 1.13; Si 5.04 -2.05 -1.13; Si -5.05 1.94 1.30; Si -5.05 1.94 -1.30; Ni -1.54 1.45 5.25; Ni -1.54 1.45 -5.25; Ni 4.94 2.63 1.30; Ni 4.94 2.63 -1.30; Si 1.33 3.65 4.26; Si 1.33 3.65 -4.26; Si -2.95 -2.58 4.25; Si -2.95 -2.58 -4.25; Si 3.16 -2.59 4.25; Si 3.16 -2.59 -4.26; Ni 5.72 0.15 1.55; Ni 5.71 0.15 -1.55; Ni 1.75 5.17 2.49; Ni 1.75 5.17 -2.49; Ni -4.67 -1.06 4.00; Ni -4.67 -1.06 -4.00; Si 0.72 1.75 5.97; Si 0.72 1.75 -5.97; Si 5.32 -0.29 3.82; Si 5.32 -0.29 -3.82; Ni -0.39 5.17 4.01; Ni -0.39 5.17 -4.01; Si -1.43 -0.54 6.41; Si -1.43 -0.54 -6.41; Si 1.03 -1.54 6.32; Si 1.03 -1.54 -6.33; Ni 2.42 0.22 6.18; Ni 2.42 0.22 -6.18; Ni -6.49 0.14 1.55; Ni -6.49 0.14 -1.55; Ni -5.51 1.49 3.67; Ni -5.51 1.49 -3.68; Si 5.00 3.01 3.50; Si 5.00 3.01 -3.50; Ni -2.52 3.94 5.00; Ni -2.52 3.94 -5.00; Si -1.43 -5.55 -3.89; Si -1.43 -5.55 3.89; Ni 4.57 1.45 5.25; Ni 4.57 1.45 -5.25; Ni 0.29 -4.79 5.25; Ni 0.29 -4.79 -5.25; Ni -3.69 0.22 6.18; Ni -3.69 0.22 -6.18; Ni 3.59 3.94 4.99; Ni 3.59 3.94 -4.99; Ni -2.82 -2.31 6.54; Ni -2.82 -2.31 -6.54; Ni 3.28 -2.31 6.54; Ni 3.28 -2.31 -6.54; Ni 0.29 0.20 7.73; Ni 0.29 0.20 -7.73; Si -2.95 2.39 6.76; Si -2.95 2.39 -6.76; Ni 1.45 3.92 6.54; Ni 1.45 3.92 -6.55; Ni 6.71 1.49 3.67; Ni 6.71 1.49 -3.68; Si 3.16 2.39 6.76; Si 3.16 2.39 -6.76; Si -1.12 -3.85 6.76; Si -1.12 -3.85 -6.76; Si -6.90 -0.30 3.81; Si -6.90 -0.30 -3.81; Si -0.80 4.69 6.32; Si -0.80 4.69 -6.32; Ni 7.92 0.17 0.00; Si 4.68 -0.54 6.40; Si 4.68 -0.54 -6.40; Ni -0.69 2.70 7.47; Ni -0.69 2.70 -7.48; Si -5.39 1.75 5.96; Si -5.39 1.75 -5.96; Si -5.08 -1.54 6.32; Si -5.08 -1.54 -6.32; Ni 1.14 -3.54 7.47; Ni 1.14 -3.54 -7.47; Si 2.55 0.50 8.46; Si 2.55 0.50 -8.47; Ni -1.84 -1.03 8.71; Ni -1.84 -1.03 -8.71; Si 0.39 -1.80 8.91; Si 0.39 -1.80 -8.91; Si -3.56 0.49 8.46; Si -3.56 0.49 -8.47; Si 6.83 1.75 5.96; Si 6.83 1.75 -5.96; Si -1.12 1.13 9.21; Si -1.12 1.13 -9.21; Si 1.03 3.46 8.83; Si 1.03 3.46 -8.83; Ni 5.42 2.70 7.47; Ni 5.42 2.70 -7.47; Ni -5.81 0.20 7.72; Ni -5.81 0.20 -7.72; Si 2.86 -2.78 8.82; Si 2.86 -2.78 -8.83; Ni 4.27 -1.03 8.71; Ni 4.27 -1.03 -8.71; Ni -1.00 -3.58 9.04; Ni -1.00 -3.58 -9.04; Si -3.25 -2.78 8.82; Si -3.25 -2.78 -8.83; Ni -2.83 2.65 9.04; Ni -2.83 2.65 -9.04; Si -7.54 -0.55 6.40; Si -7.53 -0.55 -6.40; Ni 3.28 2.65 9.04; Ni 3.28 2.65 -9.04; Ni 6.40 0.20 7.72; Ni 6.40 0.21 -7.72; Si -1.44 4.44 8.90; Si -1.44 4.44 -8.91; Ni 1.16 1.49 9.96; Ni 1.16 1.49 -9.96; Si -1.73 -5.74 8.47; Si -1.73 -5.74 -8.47; Ni 2.44 5.20 8.71; Ni 2.44 5.20 -8.71; Ni 2.13 -1.03 10.22; Ni 2.13 -1.03 -10.23; Si 4.99 1.13 9.21; Si 4.99 1.13 -9.21; Ni 8.53 0.22 6.18; Ni 8.53 0.22 -6.18; Si -5.71 -1.79 8.90; Si -5.71 -1.79 -8.90; Ni -3.98 -1.03 10.22; Ni -3.98 -1.03 -10.23; Si -1.76 -0.69 11.06; Ni -4.95 1.49 9.95; Ni -4.95 1.49 -9.96; Si -1.76 -0.69 -11.06; Ni -0.02 -2.23 11.16; Ni -0.02 -2.23 -11.16; Ni 0.30 5.21 10.23; Ni 0.30 5.21 -10.23; Ni -1.08 1.51 11.41; Ni -1.08 1.51 -11.41; Si 0.66 -0.03 11.58; Si 0.66 -0.03 -11.58; Si -7.23 1.13 9.21; Si -7.23 1.13 -9.21; Si 0.37 3.22 11.38; Si 0.37 3.22 -11.38; Si 4.35 -0.69 11.06; Si 4.35 -0.69 -11.06; Si 2.82 2.20 11.41; Si 2.82 2.20 -11.41; Si 2.20 -3.01 11.38; Si 2.20 -3.01 -11.38; Ni -1.85 4.00 11.16; Ni -1.85 4.00 -11.16; Si -3.29 2.20 11.41; Si -3.29 2.20 -11.41; Si -1.46 -4.03 11.41; Si -1.46 -4.03 -11.41; Ni 0.76 -4.72 11.41; Ni 0.76 -4.72 -11.41; Si -3.91 -3.01 11.38; Si -3.91 -3.01 -11.38; Ni 7.26 1.48 9.96; Ni 7.26 1.48 -9.96; Ni 5.03 1.51 11.41; Ni 5.03 1.51 -11.41; Si -5.45 -0.03 11.58; Si -5.45 -0.03 -11.58; Ni -6.13 -2.23 11.16; Ni -6.13 -2.23 -11.16; Ni 2.95 0.27 12.71; Ni -3.15 0.27 12.71; Ni -2.22 -2.26 12.71; Si 6.76 -0.03 11.58; Si 6.76 -0.03 -11.58; Ni 2.06 3.97 12.71; Ni 3.89 -2.26 12.71; Si -7.86 -0.69 11.06; Si -7.86 -0.69 -11.06; Ni -1.32 -5.96 12.71"}, "run_times": ["relaxations with the learned potential PET-MAD, which propose the guest's sites, 3 runs (96 to 240 atoms): 107 to 1,138 s each on 16 vCPUs (AMD EPYC, Intel Xeon).", "r²SCAN relaxation, 8 runs (96 to 97 atoms): 110 to 321 s each on 8 vCPUs (AMD EPYC).", "r²SCAN single point, with a search for lower electronic states, in the DFT code, 3 runs (96 to 97 atoms): 454 to 654 s each on 8 vCPUs (AMD EPYC).", "PBEsol stresses of the perfect crystal, for its lattice, in the DFT code (8 atoms): 54 s on 16 vCPUs (AMD EPYC).", "PBEsol single point, with a search for lower electronic states, in the DFT code, 2 runs (96 to 97 atoms): 291 to 303 s each on 8 vCPUs (AMD EPYC).", "RPBE stresses of the perfect crystal, for its lattice, in the DFT code (8 atoms): 49 s on 16 vCPUs (AMD EPYC).", "RPBE single point, with a search for lower electronic states, in the DFT code, 2 runs (96 to 97 atoms): 293 s each on 8 vCPUs (AMD EPYC).", "r²SCAN relaxation, 9 runs (240 to 241 atoms): 238 to 610 s each on 16 vCPUs (AMD EPYC).", "r²SCAN relaxation, 6 runs (240 to 241 atoms): 15 to 30 s each on one H200.", "r²SCAN single point, with a search for lower electronic states, in the DFT code (240 atoms): 1,975 s on 32 vCPUs (Intel Xeon).", "r²SCAN single point, with a search for lower electronic states, in the DFT code, 8 runs (240 to 241 atoms): 55 to 131 s each on one H200.", "PBEsol single point, with a search for lower electronic states, in the DFT code, 4 runs (240 to 241 atoms): 33 to 64 s each on one H200.", "RPBE single point, with a search for lower electronic states, in the DFT code, 4 runs (240 to 241 atoms): 34 to 66 s each on one H200.", "r²SCAN single point, with a search for lower electronic states, in the DFT code (241 atoms): 119 s on one H100."]}